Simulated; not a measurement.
{"formula": "SrMg2Au2Zn2", "space_group": "R-3m", "property": "Bader charges", "method": {"name": "r²SCAN, with Bader's analysis of the density", "program": "our DFT code", "known_error": "In our tests on over 100 crystals, our DFT code's and VASP's mean charges of an element differed by 0.01 e in the median, and by about 0.3 e at most, in perchlorates, where our DFT code's match a calculation with all the electrons."}, "notes": ["A Bader charge is not an oxidation state: in a salt it's usually smaller, and in an alloy it also counts how the atoms share the space.", "Our own script averages the atoms' charges, and gives any maximum of the density on a bond between two like atoms of a non-metal or metalloid to those atoms.", "Electrons between the atoms, as in an electride, count as an atom's unless the density has a maximum there.", "The values leave out spin–orbit coupling."], "values": {"mean_charges_e": {"Sr": 1.41, "Mg": 1.53, "Au": -2.07, "Zn": -0.17}, "mean_basin_volumes_Å3": {"Sr": 20.8, "Mg": 6.8, "Au": 37.0, "Zn": 21.3}}, "structure": {"cell": {"a": 4.529, "c": 25.516}, "sites": [["Sr", "3a", 0, 0, 0], ["Mg", "6c", 0, 0, 0.1338], ["Au", "6c", 0, 0, 0.2419], ["Zn", "6c", 0, 0, 0.4217]], "relaxed_in": "r²SCAN", "starting_structure": "a calculated one from the Alexandria database"}, "ground_state": {"method": "r²SCAN", "program": "our DFT code", "energy_above_hull_meV_per_atom": 25, "magnetic_order": "none"}, "run_times": {"this_property": ["Our DFT code, r²SCAN single point with Bader charges (7 atoms, 722 k-points): 20 s on 4 vCPUs (AMD EPYC)."]}}